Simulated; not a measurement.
{"formula": "Ba2Sr2CaTi5O15", "space_group": "Pm", "property": "Bader charges", "method": {"name": "r²SCAN, with Bader's analysis of the density", "program": "our DFT code", "known_error": "In our tests on over 100 crystals, our DFT code's and VASP's mean charges of an element differed by 0.01 e in the median, and by about 0.3 e at most, in perchlorates, where our DFT code's match a calculation with all the electrons."}, "notes": ["A Bader charge is not an oxidation state: in a salt it's usually smaller, and in an alloy it also counts how the atoms share the space.", "Our own script averages the atoms' charges, and gives any maximum of the density on a bond between two like atoms of a non-metal or metalloid to those atoms.", "The remaining notes are on the crystal's structure and ground state.", "The gap in r²SCAN is typically 20 to 30% too narrow, by our tests."], "structure": {"cell": {"a": 8.803, "b": 3.916, "c": 8.921, "beta": 88.94}, "sites": [["Ba", "1a", 0, 0, 0], ["Ba", "1a", 0.2025, 0, 0.3991], ["Sr", "1a", 0.3994, 0, 0.7926], ["Sr", "1a", 0.599, 0, 0.19], ["Ca", "1a", 0.7883, 0, 0.5757], ["Ti", "1b", 0.0929, 0.5, 0.6942], ["Ti", "1b", 0.3037, 0.5, 0.089], ["Ti", "1b", 0.5015, 0.5, 0.4948], ["Ti", "1b", 0.6967, 0.5, 0.8871], ["Ti", "1b", 0.8947, 0.5, 0.2972], ["O", "1a", 0.1094, 0, 0.7061], ["O", "1a", 0.3115, 0, 0.1036], ["O", "1a", 0.517, 0, 0.5089], ["O", "1a", 0.7003, 0, 0.9046], ["O", "1a", 0.8968, 0, 0.3156], ["O", "1b", 0.1037, 0.5, 0.2057], ["O", "1b", 0.212, 0.5, 0.9056], ["O", "1b", 0.3102, 0.5, 0.6056], ["O", "1b", 0.419, 0.5, 0.3048], ["O", "1b", 0.5052, 0.5, 1.0025], ["O", "1b", 0.6074, 0.5, 0.7058], ["O", "1b", 0.7124, 0.5, 0.4205], ["O", "1b", 0.7968, 0.5, 0.1163], ["O", "1b", 0.9047, 0.5, 0.8061], ["O", "1b", 1.0014, 0.5, 0.5123]], "relaxed_in": "r²SCAN", "starting_structure": "a calculated one from the Materials Project"}, "values": {"mean_charges_e": {"Ba": 1.57, "Sr": 1.63, "Ca": 1.64, "Ti": 2.32, "O": -1.31}, "mean_basin_volumes_Å3": {"Ba": 20.2, "Sr": 15.6, "Ca": 12.4, "Ti": 6.8, "O": 12.6}}, "ground_state": {"method": "r²SCAN", "program": "our DFT code", "energy_above_hull_meV_per_atom": 17, "magnetic_order": "none"}, "run_times": {"this_property": ["Our DFT code, r²SCAN single point with Bader charges (25 atoms, 126 k-points): 22 s on 16 vCPUs (AMD EPYC)."]}}